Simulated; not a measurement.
{"formula": "Cu3NiSe4", "space_group": "P-43m", "property": "band gap", "method": {"name": "HSE06, without phonons or spin–orbit coupling", "program": "dft", "known_error": "In our tests HSE06 left no gap in two magnets that are measured to have one of about 1 eV or more."}, "notes": ["The calculation keeps the crystal's symmetry, so it could miss a gap that needs orbitals or charges to order, or atoms to pair.", "The remaining notes are on the crystal's structure and ground state.", "Without a U, r²SCAN can turn an insulating sulfide or selenide with moments into a metal, as r²SCAN did GaV₄S₈ in our tests, though most such metals had no gap in HSE06 either.", "r²SCAN can give a metal moments that are too large, or that the real one lacks, and can choose the wrong order."], "caution": "The crystal's structure or ground state is in some doubt; see the notes after the results.", "structure": {"cell": {"a": 5.42}, "sites": [["Cu", "3c", 0, 0.5, 0.5], ["Ni", "1a", 0, 0, 0], ["Se", "4e", 0.2444, 0.2444, 0.2444]], "relaxed_in": "r²SCAN", "starting_structure": "a calculated one from the Alexandria database"}, "values": {"band_gap_eV": 0.0}, "ground_state": {"method": "r²SCAN", "program": "dft", "energy_above_hull_meV_per_atom": 47, "band_gap_eV": 0.0, "magnetic_order": "antiferromagnetic"}, "notes_on_the_results": {"notes": ["The remaining notes are on the crystal's structure and ground state.", "In its magnetic order, a distortion strains the crystal by up to 1.1%, which is averaged out in the structure that is given."]}, "run_times": {"this_property": ["HSE06 single point with band energies, 2 runs (16 atoms, 54 k-points, bands at 10 k-points, spin-polarised): 1.9 to 2.3 min each on 32 vCPUs (AMD EPYC).", "PBEsol+U single point, 4 runs (16 atoms, 8 k-points, spin-polarised): 11 to 20 s each on 4 vCPUs (AMD EPYC), summing to 68 s.", "PBEsol+U search for the lowest filling of the orbitals (16 atoms, 8 k-points, spin-polarised, light settings): 34 s on 4 vCPUs (AMD EPYC).", "Together these used 2.4 vCPU-hours."]}}